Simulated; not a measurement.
{"formula": "TaNb5Mo6", "space_group": "Immm", "property": "optical response and colour of a metal", "method": {"name": "r²SCAN", "program": "dft", "known_error": "In our tests on 21 metals, its reflectance near 633 nm missed the measured one by 4 percentage points in the median, but by 19 to 28 in copper, TiN and AuAl₂, and in an earlier test by 38 in VN."}, "notes": ["The spectrum is that of independent particles, without local fields or spin–orbit coupling. The free electrons' damping isn't calculated, but taken as 0.1 eV. The transitions between bands are smeared by 0.1 eV, and their lifetimes, which would smooth peaks and dips, are left out.", "A reflectance is a flat surface's at normal incidence, and the colour is that of its mirror reflection in daylight. They and ε are means over polarisations. The film is free-standing and has that mean ε, and the sunlight is AM1.5G. The sphere is far smaller than the wavelength, and a value for a range is a mean over photon energy.", "The lowest plasmon is taken as the first energy at which ε₁ rises through zero with an ε₂ under 2, or under 5 if that zero is sharp. The strongest peak of energy loss can lie far higher. Over 8 eV ε₁ often grazes zero, so the plasmon can be many eV wide, and another zero could have counted. Its energy hasn't been tested against measurement."], "structure": {"cell": {"a": 4.552, "b": 6.435, "c": 13.656}, "sites": [["Ta", "2a", 0, 0, 0], ["Nb", "2d", 0.5, 0, 0.5], ["Nb", "4i", 0, 0, 0.3332], ["Nb", "4j", 0.5, 0, 0.1659], ["Mo", "4h", 0, 0.2496, 0.5], ["Mo", "8l", 0, 0.2502, 0.1668]], "relaxed_in": "r²SCAN", "starting_structure": "a calculated one from the Alexandria database"}, "values": {"unscreened_plasma_energy_of_free_electrons_eV": 7.96, "least_unscreened_plasma_energy_over_polarisations_eV": 7.72, "polarisation_of_plasmon_and_onset": "none, as they are those of the mean ε", "lowest_plasmon_eV": 11.01, "interband_onset_eV": null, "reflectance_percent": {"450 nm": 56, "550 nm": 53, "633 nm": 57, "650 nm": 58}, "permittivity_at_633_nm": {"ε1": -3.3, "ε2": 19}, "interband_ε2": {"0.5 eV": 50, "0.75 eV": 33, "1 eV": 28, "1.25 eV": 28, "1.5 eV": 26, "2 eV": 19, "3 eV": 21, "5 eV": 20}, "plasmonic_quality_−ε1/ε2_at_633_nm": 0.17, "colour_CIELAB": {"L*": 78, "a*": 3, "b*": -2, "C*": 4}, "sunlight_absorbed_by_an_opaque_piece_percent": 32, "daylight_through_a_10_nm_film_percent": 21, "width_of_hyperbolic_range_eV": 0.0, "absorption_of_a_small_sphere_in_water_um2_per_um3": {"400 to 700 nm": 12, "700 to 1350 nm": 3.8}, "mean_interband_ε2_from_800_to_2500_nm": 31}, "ground_state": {"method": "r²SCAN", "program": "dft", "energy_above_hull_meV_per_atom": 1, "magnetic_order": "none"}, "notes_on_the_results": {"notes": ["The free electrons' plasma energy is 7.96 eV (7.7 along a, 8.2 along b and 8.0 along c). The mean ε₁ first rises through zero at 2.15 eV, but with an ε₂ of 20 that is too damped to count as a plasmon. The lowest zero that is sharp, or has little loss, is the plasmon at 11.01 eV.", "Up to 8 eV, the mean ε₂ of the transitions between bands has local peaks of 24 at 2.6 eV and 26 at 4.1 eV. It is already over 1 at 0.3 eV, the lowest energy that is looked at, so no onset is given. A clear window, in which it stays under 1 just above the plasmon, is looked for only where the plasmon lies under 5 eV.", "The absorption of a small sphere of it in water has no strong, clear peak between 0.5 and 5 eV, but rises to 27 μm² per μm³ by 5 eV. The sphere's plasmon needs ε₁ near −3.5 and a small ε₂."]}, "run_times": {"this_property": ["r²SCAN single point with independent-particle optics (12 atoms, 320 k-points, 160-point k-mesh for the optics, 204 bands, k·p interpolation between the k-points): 4.0 min on 4 vCPUs (AMD EPYC)."]}}